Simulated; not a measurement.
{"formula": "Sm3Cu4Ge4", "space_group": "Immm", "property": "plasma frequency and Fermi velocity", "method": {"name": "r²SCAN", "program": "Our DFT code and BoltzTraP2 26.3.1", "known_error": "In our tests on 28 metals, its plasma frequencies missed the measured ones by 13% in the median and were mostly too high, most of all in the magnets Fe and FeSn, at 1.7 and 2.6 times the measured."}, "notes": ["BoltzTraP2 interpolated the bands from 1178 irreducible k-points. The sums over the Fermi surface are at 300 K, without spin–orbit coupling. The plasma frequency is Drude's, unscreened. All electrons are taken to have one mean free path λ, which isn't calculated. Correlations that make electrons heavier are left out.", "The remaining notes are on the crystal's structure and ground state.", "Sm is calculated as trivalent, with its 4f electrons held in the core, so their moment and levels are left out. Its PAW file is pslibrary's, regenerated with an added f projector that was set by agreement with VASP."], "structure": {"cell": {"a": 4.255, "b": 6.663, "c": 14.108}, "sites": [["Sm", "2a", 0, 0, 0], ["Sm", "4j", 0.5, 0, 0.3673], ["Cu", "8l", 0, 0.3139, 0.3334], ["Ge", "4h", 0, 0.1886, 0.5], ["Ge", "4i", 0, 0, 0.2162]], "relaxed_in": "r²SCAN", "starting_structure": "a calculated one from the Materials Project"}, "values": {"plasma_frequency_eV": 3.13, "rms_fermi_velocity_1e5_m_per_s": 5.91, "resistivity_times_mean_free_path_1e-16_ohm_m2": 31.2, "lowest_plasma_frequency_eV": 2.49, "highest_plasma_frequency_eV": 3.81, "resistivity_times_mean_free_path_along_best_axis_1e-16_ohm_m2": 22.1, "resistivity_times_mean_free_path_along_worst_axis_1e-16_ohm_m2": 47.7}, "ground_state": {"method": "r²SCAN", "program": "our DFT code", "energy_above_hull_meV_per_atom": 0, "magnetic_order_without_4f_moments": "none"}, "notes_on_the_results": {"notes": ["The plasma frequency is 3.81 eV along a, 2.94 along b and 2.49 along c, with a root mean square of 3.13. On their own k-mesh, these sums have 0.20 states per eV and atom at the Fermi level.", "The resistivity times λ is 22.1 × 10⁻¹⁶ Ω m² along a, 33.2 along b and 47.7 along c, with a harmonic mean of 31.2."]}, "run_times": {"this_property": ["Our DFT code, r²SCAN single point with band energies, 7 runs (11 atoms, 240 k-points): from 12 s (bands at 77 k-points) to 35 s (bands at 1,178 k-points) on 16 vCPUs (AMD EPYC), summing to 2.4 min.", "BoltzTraP2, band interpolation and Boltzmann transport, 4 runs (11 atoms, 4 bands): from 3 s (77 irreducible k-points) to 8 s (1,178 irreducible k-points) on 4 vCPUs (AMD EPYC), summing to 19 s.", "Together these used 39 vCPU-minutes."]}}